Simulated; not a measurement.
{"material": "amorphous SiO₂/largely crystalline HfO₂ with an oxide layer of Ac, at 3.6×10¹⁴ cations/cm²", "family": "thinner and thicker dipole layers between amorphous silica and largely crystalline hafnia", "design": {"dopant": "Ac", "codopant": null, "share": 50, "cations": 4}, "added_cations_1e14_per_cm2": {"Ac": 3.63}, "method": "Learned potentials made this structure. NEP89 quenched the two films, and PET-MAD relaxed them, and then, with every mass set to 25 u, melted the middle of the stack at 5000 K, held it at 3200 K for 4.5 ps, cooled it to 1400 K in 9 ps and then to 100 K, and relaxed it. r²SCAN at 500 eV (PAW, Γ point, dipole correction) then relaxed it for up to 12 steps, towards 0.12 eV/Å. Atoms tagged 0 stayed where the potentials put them, and those tagged 2 moved as one body. The undoped stacks' and crystalline oxides' values were calculated beforehand in the DFT code, with the same PAW files. A threshold shift is the vacuum step of a blank, which is the same stack with a layer of HfO₂, less this stack's. The blank's layer has as many cations as this one. What HSE06 adds to the blank is taken from a blank with eight. No cell was tested for whether bonds still join the silica to the hafnia.", "check_against_measurements": "At this dose the method failed its check. With La, Al and Y, mean shifts from the blank were 0.165 V off, where predicting no shift gives 0.166, though the three came out in the measured order. From the stack with no layer, which wasn't the check's zero, they were 0.05 V off. The measured values were interpolated or scaled from other doses, and the other elements and quantities are unchecked at this one. No measured shift was compared for Ac.", "limits": "There is no silicon channel, gate metal or fixed charge, and the layer was put at the interface by hand. The potentials have no explicit long-range electrostatics. PET-MAD's energies favour large dipoles more than r²SCAN's do, so it probably exaggerates differences between layers. The slab's free faces can set its gap. The melt's height is fixed by an assumed volume for each oxide, which the added thickness mostly repeats.", "note": "This is one small glass. Its step scatters from glass to glass by 0.6 to 1.2 V, depending on the layer, so only the mean of many is a prediction. A state's shares are as the DFT code divides it among the atoms, and another division would give other shares.", "zero_of_the_shifts": "The blank only adds HfO₂ to HfO₂, which should shift nothing, yet its vacuum step lies 0.21 ± 0.05 V from that of the stack with no layer, for an unknown cause. So the zero of these shifts is unsure by about that much, and those from the blank were mostly more negative than the measured ones.", "threshold_shift_of_all_cells_V": {"mean": -0.321, "standard_error": 0.074, "cells": 128, "mean_from_the_stack_with_no_layer": -0.108}, "r2SCAN": {"vacuum_step_hafnia_less_silica_eV": -0.726, "slab_gap_eV": 4.334, "highest_filled_state_shares": {"O": 0.95, "Si": 0.0, "Hf": 0.05, "Ac": 0.0}, "lowest_empty_state_shares": {"O": 0.61, "Si": 0.08, "Hf": 0.22, "Ac": 0.1}, "threshold_shift_V": -0.081, "largest_force_left_eV_per_angstrom": 0.071, "dopants": {"Ac": {"effective_coordination_number": 5.13, "oxygen_bond_angstrom": 2.502, "share_of_its_oxygens_on_Si": 0.35, "share_of_its_oxygens_on_Hf": 0.9}}, "Si_O_Si_bridges": 42, "oxygens_on_one_Si": 13, "O_O_bonds": 0}, "HSE06_on_that_structure": {"vacuum_step_hafnia_less_silica_eV": -0.816, "slab_gap_eV": 5.35}, "structure_from_the_learned_potentials": {"cell_angstrom": [10.5, 10.5, 28.0], "elements": "O Si Si O O Si Si O O Si O O Si O O O O O Si O O O O O O O O O Si O O Si O O O Si Si O O O Si O O O Si O O Si O O Si Si Si O Si O O O O Si O O Si Si Si O Si Si O O O O Hf Hf O Hf Hf O O O Hf Hf O O O O O O O O O O Hf O O O Hf Hf Hf O O O O O O Hf O Hf O O O O O O O O O Hf Hf Hf O O O Hf O O O Hf O O Hf Hf Hf O O Hf O O Hf O O Hf O Hf Ac O O Ac O O Ac O O Ac", "tags": "1000101111101001001100001010101011101111000010000101110001101010001001101211121122121222121222211212211122211212112222212111111212112122221111221111111111", "positions_angstrom": [[0.033, 10.477, 10.007], [2.773, 7.508, 6.031], [5.548, 6.995, 6.835], [3.584, 1.217, 7.776], [2.548, 0.506, 10.042], [3.217, 6.475, 8.541], [0.228, 6.362, 10.093], [2.647, 3.484, 12.105], [4.64, 9.814, 9.12], [4.618, 10.206, 12.826], [8.276, 2.445, 9.239], [2.497, 7.604, 7.63], [2.419, 2.032, 12.79], [8.548, 8.969, 5.873], [0.393, 4.509, 6.609], [1.386, 9.242, 11.855], [6.854, 7.806, 7.347], [10.115, 5.268, 8.972], [3.915, 0.773, 9.24], [4.085, 9.127, 11.558], [9.142, 8.653, 8.443], [6.147, 5.694, 6.073], [2.276, 0.732, 5.643], [8.913, 0.657, 7.41], [1.645, 5.64, 10.665], [10.33, 0.14, 5.266], [1.109, 1.366, 12.042], [8.212, 4.478, 7.317], [1.309, 0.148, 11.011], [4.796, 1.503, 5.493], [8.919, 4.116, 11.315], [2.027, 4.667, 6.563], [3.516, 7.383, 9.981], [6.157, 10.344, 12.05], [4.799, 2.023, 9.802], [0.05, 9.358, 8.863], [5.227, 3.581, 9.516], [3.657, 0.988, 12.453], [7.823, 1.815, 11.815], [1.603, 5.564, 17.117], [6.69, 4.342, 6.774], [7.545, 0.778, 5.149], [4.416, 7.71, 5.878], [2.776, 3.269, 6.153], [7.185, 9.601, 10.924], [5.593, 3.934, 7.916], [2.401, 5.958, 5.595], [9.656, 5.201, 7.425], [9.346, 6.672, 6.814], [8.88, 7.24, 13.968], [8.824, 0.057, 5.878], [2.964, 4.861, 11.326], [3.03, 5.804, 17.851], [0.661, 7.868, 9.504], [1.202, 10.078, 5.971], [2.55, 5.073, 8.051], [4.798, 6.534, 8.195], [9.814, 6.7, 11.391], [4.019, 4.536, 10.096], [6.364, 1.635, 5.906], [6.497, 3.83, 10.513], [6.475, 1.238, 7.489], [7.956, 3.009, 10.736], [3.366, 1.736, 6.26], [7.773, 1.135, 8.472], [0.888, 9.844, 7.561], [4.677, 8.563, 10.141], [8.456, 7.984, 7.139], [6.737, 3.186, 5.661], [3.614, 5.943, 12.342], [7.402, 0.032, 9.616], [1.851, 8.677, 5.377], [6.026, 6.229, 17.394], [4.448, 2.455, 22.425], [5.345, 0.375, 14.236], [8.192, 3.914, 18.683], [9.153, 10.058, 15.815], [2.697, 1.306, 22.849], [0.0, 9.538, 14.438], [5.982, 7.394, 15.76], [2.694, 10.372, 21.321], [6.2, 10.37, 21.32], [7.631, 9.779, 14.422], [4.447, 3.708, 20.843], [6.309, 4.787, 19.137], [6.2, 8.998, 22.79], [9.698, 8.997, 22.801], [7.958, 8.96, 20.838], [4.351, 9.86, 16.801], [2.695, 6.559, 22.85], [6.05, 10.303, 19.218], [4.448, 0.983, 21.034], [9.695, 5.117, 21.326], [7.947, 6.235, 21.03], [6.198, 1.306, 22.848], [2.713, 10.278, 19.131], [7.849, 9.236, 18.639], [4.447, 7.705, 22.422], [2.744, 7.737, 12.518], [0.939, 8.959, 20.838], [7.95, 3.71, 20.841], [7.255, 10.186, 16.922], [7.729, 5.307, 16.992], [8.516, 9.187, 11.698], [0.946, 0.986, 21.032], [2.694, 5.118, 21.328], [4.446, 6.232, 21.035], [0.799, 3.952, 18.519], [4.333, 5.009, 17.195], [6.199, 3.747, 22.796], [9.054, 4.65, 14.528], [7.949, 0.986, 21.03], [0.38, 0.264, 16.845], [9.039, 8.409, 17.115], [0.946, 3.708, 20.846], [2.693, 8.998, 22.79], [6.197, 6.557, 22.848], [7.949, 2.453, 22.423], [6.197, 5.119, 21.325], [5.966, 9.368, 15.605], [4.448, 8.958, 20.838], [2.091, 2.37, 18.201], [2.7, 4.908, 19.193], [4.377, 9.121, 18.699], [9.565, 10.232, 19.209], [9.744, 5.142, 19.231], [9.829, 3.871, 17.006], [7.949, 7.705, 22.421], [6.258, 8.274, 10.458], [9.693, 3.745, 22.799], [7.224, 1.196, 13.587], [10.0, 8.301, 12.813], [0.944, 7.706, 22.422], [3.823, 9.018, 13.844], [9.694, 6.554, 22.85], [9.697, 10.367, 21.323], [9.697, 1.302, 22.851], [0.945, 6.234, 21.034], [0.749, 0.846, 18.707], [6.844, 3.043, 14.247], [3.608, 7.299, 18.09], [8.24, 3.28, 15.717], [2.697, 3.748, 22.801], [0.946, 2.452, 22.428], [9.949, 6.328, 15.987], [9.994, 2.403, 18.995], [2.196, 1.975, 14.364], [7.826, 5.476, 12.755], [7.131, 2.732, 17.443], [8.771, 1.474, 15.043], [2.225, 10.414, 15.363], [6.287, 7.833, 18.541], [1.225, 7.292, 13.608], [4.705, 2.823, 18.562]]}, "structure_after_r2SCAN": {"cell_angstrom": [10.5, 10.5, 28.0], "elements": "O Si Si O O Si Si O O Si O O Si O O O O O Si O O O O O O O O O Si O O Si O O O Si Si O O O Si O O O Si O O Si O O Si Si Si O Si O O O O Si O O Si Si Si O Si Si O O O O Hf Hf O Hf Hf O O O Hf Hf O O O O O O O O O O Hf O O O Hf Hf Hf O O O O O O Hf O Hf O O O O O O O O O Hf Hf Hf O O O Hf O O O Hf O O Hf Hf Hf O O Hf O O Hf O O Hf O Hf Ac O O Ac O O Ac O O Ac", "tags": "1000101111101001001100001010101011101111000010000101110001101010001001101211121122121222121222211212211122211212112222212111111212112122221111221111111111", "positions_angstrom": [[-0.015, 10.508, 9.973], [2.773, 7.508, 6.031], [5.548, 6.995, 6.835], [3.584, 1.217, 7.776], [2.488, 0.544, 10.012], [3.217, 6.475, 8.541], [0.208, 6.403, 10.082], [2.621, 3.557, 12.018], [4.608, 9.86, 9.183], [4.469, 10.285, 12.812], [8.28, 2.439, 9.241], [2.497, 7.604, 7.63], [2.327, 2.145, 12.739], [8.548, 8.969, 5.873], [0.393, 4.509, 6.609], [1.313, 9.345, 11.866], [6.854, 7.806, 7.347], [10.115, 5.268, 8.972], [3.879, 0.818, 9.26], [3.993, 9.147, 11.588], [9.142, 8.653, 8.443], [6.147, 5.694, 6.073], [2.276, 0.732, 5.643], [8.913, 0.657, 7.41], [1.622, 5.679, 10.606], [10.33, 0.14, 5.266], [1.019, 1.479, 11.977], [8.212, 4.478, 7.317], [1.246, 0.231, 10.989], [4.796, 1.503, 5.493], [8.916, 4.158, 11.281], [2.027, 4.667, 6.563], [3.492, 7.403, 9.954], [6.015, 10.432, 12.021], [4.737, 2.09, 9.812], [0.05, 9.358, 8.863], [5.211, 3.631, 9.52], [3.511, 1.046, 12.397], [7.767, 1.863, 11.81], [1.214, 5.873, 17.078], [6.69, 4.342, 6.774], [7.545, 0.778, 5.149], [4.416, 7.71, 5.878], [2.776, 3.269, 6.153], [7.074, 9.682, 10.936], [5.593, 3.934, 7.916], [2.401, 5.958, 5.595], [9.656, 5.201, 7.425], [9.346, 6.672, 6.814], [8.683, 7.4, 13.843], [8.824, 0.057, 5.878], [2.936, 4.956, 11.307], [2.635, 6.139, 17.812], [0.675, 7.893, 9.481], [1.202, 10.078, 5.971], [2.55, 5.073, 8.051], [4.798, 6.534, 8.195], [9.789, 6.803, 11.354], [4.048, 4.65, 10.107], [6.364, 1.635, 5.906], [6.502, 3.865, 10.483], [6.475, 1.238, 7.489], [7.961, 3.036, 10.729], [3.366, 1.736, 6.26], [7.773, 1.135, 8.472], [0.888, 9.844, 7.561], [4.602, 8.592, 10.182], [8.456, 7.984, 7.139], [6.737, 3.186, 5.661], [3.499, 6.047, 12.36], [7.344, 0.045, 9.597], [1.851, 8.677, 5.377], [5.644, 6.528, 17.402], [4.07, 2.819, 22.39], [5.152, 0.488, 14.198], [7.812, 4.246, 18.629], [8.921, 10.301, 15.842], [2.319, 1.67, 22.814], [-0.242, 9.692, 14.467], [5.645, 7.651, 15.748], [2.317, 10.736, 21.286], [5.822, 10.734, 21.285], [7.429, 9.911, 14.462], [4.069, 4.072, 20.808], [5.918, 5.147, 19.119], [5.822, 9.362, 22.755], [9.32, 9.361, 22.766], [7.581, 9.324, 20.803], [4.088, 10.145, 16.781], [2.317, 6.923, 22.815], [5.692, 10.641, 19.19], [4.07, 1.347, 20.999], [9.317, 5.481, 21.291], [7.569, 6.599, 20.995], [5.821, 1.67, 22.813], [2.37, 10.646, 19.096], [7.505, 9.566, 18.623], [4.069, 8.069, 22.387], [2.621, 7.832, 12.629], [0.561, 9.323, 20.803], [7.572, 4.074, 20.806], [7.008, 10.543, 16.912], [7.345, 5.634, 17.005], [8.413, 9.31, 11.704], [0.569, 1.35, 20.998], [2.316, 5.482, 21.293], [4.068, 6.596, 21.0], [0.409, 4.277, 18.489], [3.935, 5.349, 17.152], [5.821, 4.111, 22.761], [8.516, 4.855, 14.49], [7.572, 1.35, 20.994], [0.134, 0.526, 16.828], [8.698, 8.683, 17.138], [0.568, 4.072, 20.811], [2.315, 9.362, 22.754], [5.819, 6.921, 22.813], [7.572, 2.817, 22.388], [5.819, 5.483, 21.29], [5.737, 9.604, 15.645], [4.07, 9.322, 20.803], [1.721, 2.718, 18.184], [2.319, 5.252, 19.164], [4.035, 9.444, 18.68], [9.205, 10.583, 19.172], [9.361, 5.481, 19.187], [9.416, 4.14, 16.968], [7.571, 8.069, 22.386], [6.186, 8.309, 10.51], [9.315, 4.109, 22.764], [7.051, 1.298, 13.562], [9.897, 8.466, 12.837], [0.566, 8.07, 22.387], [3.637, 9.139, 13.868], [9.316, 6.918, 22.815], [9.32, 10.731, 21.288], [9.319, 1.666, 22.816], [0.567, 6.598, 20.999], [0.415, 1.166, 18.679], [6.451, 3.025, 14.251], [3.184, 7.641, 18.072], [7.831, 3.448, 15.673], [2.319, 4.112, 22.766], [0.568, 2.816, 22.393], [9.512, 6.524, 15.979], [9.639, 2.726, 18.97], [2.107, 2.158, 14.306], [7.701, 5.7, 12.486], [6.723, 3.055, 17.43], [8.55, 1.69, 15.016], [2.002, 10.596, 15.347], [5.9, 8.19, 18.485], [1.074, 7.447, 13.673], [4.253, 3.166, 18.532]]}, "run_times": ["melt and quench of 2 cells with the learned potential PET-MAD, 64 runs (154 atoms): 1,925 to 4,629 s each on 4 vCPUs (AMD EPYC, Intel Xeon).", "r²SCAN relaxation, 128 runs (154 atoms): 229 to 1,231 s each on 16 vCPUs (AMD EPYC, Intel Xeon).", "HSE06 single point, 4 runs (154 atoms): 626 to 1,275 s each on 16 vCPUs (AMD EPYC)."]}